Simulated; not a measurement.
{"formula": "Mg8B5N10I", "space_group": "Imma", "property": "point defect", "of": {"defect": "Mg vacancy", "site": ["Mg", "8i", 0.2039, 0.25, 0.0252]}, "method": {"name": "DD-RSH-CAM supercell at one k-point, with the atoms held where r²SCAN left them after a search in PBEsol, and corrected for its size", "program": "VASP 6.6.1, with our DFT code for the band gap and the permittivities, and pydefect 0.10.1 for the correction"}, "notes": ["At a charge of 0 or above, the vacancy's holes can bond the anions around it in many ways. So further starting structures brought those anions together, or moved one towards the empty site. The most promising new structures, if any, were also relaxed in r²SCAN, and count where it finds them clearly lower. A still lower one isn't ruled out.", "The remaining notes are on the crystal's structure and ground state.", "The gap in r²SCAN is typically 20 to 30% too narrow, by our tests."], "caution": "Some of these results are doubtful; see the notes after them.", "structure": {"cell": {"a": 9.347, "b": 13.526, "c": 11.18}, "sites": [["Mg", "8f", 0.2487, 0, 0], ["Mg", "8g", 0.25, 0.0657, 0.25], ["Mg", "8g", 0.25, 0.6452, 0.25], ["Mg", "8i", 0.2039, 0.25, 0.0252], ["B", "4e", 0, 0.25, 0.8463], ["B", "8h", 0, 0.0443, 0.6481], ["B", "8h", 0, 0.1138, 0.0994], ["N", "8i", 0.1425, 0.25, 0.8492], ["N", "16j", 0.1424, 0.0432, 0.65], ["N", "16j", 0.1431, 0.1152, 0.0972], ["I", "4e", 0, 0.25, 0.4031]], "relaxed_in": "r²SCAN", "starting_structure": "a measured one from the Crystallography Open Database"}, "values": {"host_band_gap_eV": 5.37, "stable_charges": [2, 1, 0, -1, -2], "transition_levels": [{"charges": "+2/+1", "above_valence_band_eV": null, "below_conduction_band_eV": null}, {"charges": "+1/0", "above_valence_band_eV": 1.96, "below_conduction_band_eV": 3.41}, {"charges": "0/-1", "above_valence_band_eV": 2.18, "below_conduction_band_eV": 3.19}, {"charges": "-1/-2", "above_valence_band_eV": 2.68, "below_conduction_band_eV": 2.69}]}, "ground_state": {"method": "r²SCAN", "program": "our DFT code", "energy_above_hull_meV_per_atom": 13, "magnetic_order": "none"}, "notes_on_the_results": {"notes": ["Charges from +2 to −2 were calculated, in a supercell of 96 atoms whose images lie 9.9 Å apart. There, at one mean-value k-point, away from Γ, VASP relaxed 25 defect structures with PBEsol, and then, with r²SCAN, the best at each charge that the defect held. A relaxation stops, often at its first step in the second functional, once it is predicted to gain under 4 meV more in the first or 8 meV in the second, and that gain is counted. One that runs out of steps may have up to 50 meV left. The size correction (after Kumagai and Oba) uses a static permittivity of 5.2 to 7.2 by axis. Of three sites it is on the one that is lowest at a charge of −2, by 0.56 and 0.96 eV in PBEsol. Its other charges were started only there, and on another site its levels may differ. Of the four sites that Mg has, only three were calculated.", "VASP then ran DD-RSH-CAM on five of the defect's structures and on the perfect cell, with the atoms held. Those are the states that were stable in r²SCAN or might become so. The valence-band top is the perfect cell's highest level, moved by r²SCAN's step from its k-point to the true top, and the gap of 5.4 eV is DD-RSH-CAM's by our DFT code. These values leave out spin–orbit coupling, which hardly changes the ground state's gap. DD-RSH-CAM's share of exact exchange falls from 100% at short range to 31% at long range, which is the inverse of the crystal's electronic permittivity, and is half way between at 0.4 Å.", "A hybrid can put a charge's structures and spins in another order than r²SCAN does, and tends to favour bonds between anions. So any other one that r²SCAN had relaxed was to be repeated too, if by r²SCAN's differences of energy it would come within 0.2 eV of being stable in DD-RSH-CAM, within 0.5 eV at a charge that DD-RSH-CAM hadn't yet run, or within 0.8 eV where it has more such bonds than r²SCAN's choice. That added three runs, at a charge of 0. By those, the charge of 0 comes out stable too.", "As the Fermi level rises through the gap, the defect's charge goes from +2 to +1, then 0, then −1, then −2. (+1/0) lies 1.96 eV above the valence-band top and 3.41 eV below the conduction-band bottom. (0/−1) lies 2.18 eV above the valence-band top and 3.19 eV below the conduction-band bottom. (−1/−2) lies 2.68 eV above the valence-band top and 2.69 eV below the conduction-band bottom.", "At a charge of −2, its 3 nearest N (at first 2.06 Å away) move about 0.35 Å outwards. At a charge of −1, with one unpaired electron and 64% of the atoms' spin on one N, its 3 nearest N (at first 2.06 Å away) move about 0.3 Å outwards. At a charge of 0, one I atom nearby moves 3.0 Å, into the empty site, and then has 2 N at 2.35 Å and 2 B at 2.76 Å. At a charge of +1, with one unpaired electron and 86% of the atoms' spin on one N and one I, one I atom nearby moves 3.1 Å, into the empty site, and then has 3 N at 2.29 to 2.75 Å and 2 B at 2.73 Å. At a charge of +2, one I atom nearby moves 3.2 Å, into the empty site, and then has 3 N at 2.07 to 2.25 Å.", "At a charge of −1, DD-RSH-CAM leaves a force of 1.7 eV/Å, net of any in the perfect cell, on an atom, so that state might gain up to some tenths of an eV by relaxing. With self-interaction taken out, the study in r²SCAN traps a hole 2.31 eV from the valence-band top, at a charge of −1. Methods can differ by half an eV or more on such a carrier, even on one structure.", "At a charge of 0, +1 and +2 it has in effect become I on Mg's site beside a vacancy of I. No barrier to that change was calculated, so a plain vacancy may persist, with other levels. Only the nearest neighbours are listed, so longer bonds may be left out.", "The charge 0 is stable by only 0.11 eV, which is within this method's error, so it may not be stable at all. In the study in r²SCAN, the last hole at a charge of +2 is bound hardly more deeply, if at all, than one that traps itself in the perfect crystal, which gains 0.33 eV with its self-interaction avoided. So it may belong or pass to the host, and that charge may not be stable.", "Separate calculations, on this crystal or similar ones, suggest that, at a charge of +2 or +1, the vacancy may have a lower structure than this search found. So the values that this is estimated to change most aren't given, and others may be off by some tenths of an eV. The other values and notes are for the structures that were found, which may persist behind a barrier that wasn't calculated."], "on_the_method": {"known_error": "This sort of defect wasn't checked systematically, but donors' levels deeper than 0.1 eV were 0.4 eV from measured ones on average, and anion vacancies' 0.2 eV."}}, "run_times": {"this_property": ["Our DFT code, r²SCAN DFPT permittivity and Born charges with their ground state (48 atoms, 16 k-points, further k-points of its own for the field's response): 1.8 min on 16 vCPUs (Intel Xeon).", "Our DFT code, RPA@r²SCAN dielectric matrix at one q-point with its ground state (48 atoms, 1 k-point, 2,948 empty bands, 100 eV screening cutoff): 2.1 min on 16 vCPUs (AMD EPYC).", "Our DFT code, DD-RSH-CAM single point (48 atoms, 2×2×2 k-mesh): 5.3 min on 16 vCPUs (Intel Xeon).", "Our DFT code, HSE06 single point (48 atoms, 2×2×2 k-mesh): 2.1 min on 16 vCPUs (Intel Xeon).", "Our DFT code, r²SCAN single point with band energies (48 atoms, 3×3×3 k-mesh, bands at 4 k-points): 8 s on 16 vCPUs (AMD EPYC).", "Our DFT code, r²SCAN DFPT Γ-point phonons, permittivity and Born charges with their ground state (48 atoms, 16 k-points, further k-points of its own for the field's response): 1.8 min on 16 vCPUs (AMD EPYC).", "pydefect, finite-size charge corrections, 34 runs: 2 to 10 s each on 4 vCPUs, summing to 2.2 min.", "Its runs, timed or not, include those on the perfect crystal, and the semilocal search for the defect's structures."]}}